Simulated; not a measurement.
{"formula": "La3Au4Al7", "space_group": "C2/m", "property": "Mössbauer parameters", "of": {"nucleus": "197Au"}, "method": {"name": "r²SCAN", "program": "dft", "known_error": "Those of linear gold(I) were 11 to 38% too small, and those of square-planar gold(III) up to 1.9 mm/s off, most of all where the measured one is near zero."}, "notes": ["Spin–orbit coupling is left out, which can move the gradients at and beside Au. In our tests it moved some heavy elements' by next to nothing, and Bi's in Bi₂Se₃ by over half.", "The line was fitted to shifts from −1.47 to +2.45 mm/s, so one outside that range may be further off."], "values": {"sites": {"Au1": {"isomer_shift_mm_per_s": null, "quadrupole_splitting_mm_per_s": 1.51, "Vzz_1e21_V_per_m2": 14.2, "asymmetry": 0.0, "Vzz_axis": "at 69° to its shortest bond (to Al)"}, "Au2": {"isomer_shift_mm_per_s": null, "quadrupole_splitting_mm_per_s": 0.79, "Vzz_1e21_V_per_m2": 7.15, "asymmetry": 0.53, "Vzz_axis": "at 72° to its shortest bond (to Al)"}}}, "structure": {"cell": {"a": 16.419, "b": 4.428, "c": 9.867, "beta": 126.01}, "sites": [["La", "2a", 0, 0, 0], ["La", "4i", 0.3119, 0, 0.315], ["Au", "4i", 0.1287, 0, 0.8534], ["Au", "4i", 0.3451, 0, 0.7175], ["Al", "2c", 0, 0, 0.5], ["Al", "4i", 0.152, 0, 0.4229], ["Al", "4i", 0.3258, 0, 0.9702], ["Al", "4i", 0.4999, 0, 0.2878]], "relaxed_in": "r²SCAN", "starting_structure": "a calculated one from the Alexandria database"}, "ground_state": {"method": "r²SCAN", "program": "dft", "energy_above_hull_meV_per_atom": 62, "magnetic_order": "none"}, "notes_on_the_results": {"notes": ["The parameters are for atoms at rest. Velocities are for the γ ray of 77.3 keV. The splitting has the sign of eQVzz, for the ground level's tabulated quadrupole moment Q of +547 mb (Stone, IAEA, INDC(NDS)-0833, 2021). A site's number counts its element's sites in the structure's order.", "At Au1 the isomer shift comes out as +4.71 mm/s.", "At Au2 the isomer shift comes out as +4.96 mm/s.", "By Löwdin's projections in the DFT code, Au1's d orbitals hold 9.53 electrons, and dxy + dx²−y² − (dxz + dyz)/2 − dz² is −0.02, with z along the axis of Vzz; Au2's d orbitals hold 9.51 electrons, and dxy + dx²−y² − (dxz + dyz)/2 − dz² is −0.03, with z along the axis of Vzz. These counts move charge from anions to cations, so they compare only between sites with like neighbours, and to about 0.03 electron. A positive imbalance makes Vzz more positive, but uneven p orbitals, which aren't counted, often outweigh it.", "The isomer shift is against a source in Pt, from the density at the nucleus by a straight line that is fitted to the measured shifts of 12 sites. It misses those by nearly a fifth of their range, so the shift isn't given as a value."]}, "run_times": {"this_property": ["r²SCAN single point with electric field gradients (14 atoms, 675 k-points): 2.6 min on 4 vCPUs (Intel Xeon).", "r²SCAN single point with electric field gradients on a coarser k-mesh as a check (14 atoms, 324 k-points): 96 s on 4 vCPUs (Intel Xeon).", "r²SCAN single point (14 atoms, 324 k-points): 19 s on 16 vCPUs (AMD EPYC).", "Together these used 22 vCPU-minutes."]}}